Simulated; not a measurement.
{"formula": "Zr3SnP", "space_group": "Cmcm", "property": "plasma frequency and Fermi velocity", "method": {"name": "r²SCAN", "program": "The DFT code and BoltzTraP2 26.3.1", "known_error": "In our tests on 28 metals, its plasma frequencies missed the measured ones by 13% in the median and were mostly too high, most of all in the magnets Fe and FeSn, at 1.7 and 2.6 times the measured."}, "notes": ["BoltzTraP2 interpolated the bands from 171 irreducible k-points. The sums over the Fermi surface are at 300 K, without spin–orbit coupling. The plasma frequency is Drude's, unscreened. All electrons are taken to have one mean free path λ, which isn't calculated. Correlations that make electrons heavier are left out."], "structure": {"cell": {"a": 3.824, "b": 11.635, "c": 9.661}, "sites": [["Zr", "4c", 0, 0.0543, 0.25], ["Zr", "8f", 0, 0.3608, 0.055], ["Sn", "4c", 0, 0.7471, 0.25], ["P", "4a", 0, 0, 0]], "relaxed_in": "r²SCAN", "starting_structure": "a calculated one from the Open Quantum Materials Database"}, "values": {"plasma_frequency_eV": 2.82, "rms_fermi_velocity_1e5_m_per_s": 3.29, "resistivity_times_mean_free_path_1e-16_ohm_m2": 21.8, "lowest_plasma_frequency_eV": 2.28, "highest_plasma_frequency_eV": 3.46, "resistivity_times_mean_free_path_along_best_axis_1e-16_ohm_m2": 15.3, "resistivity_times_mean_free_path_along_worst_axis_1e-16_ohm_m2": 30.5}, "ground_state": {"method": "r²SCAN", "program": "dft", "energy_above_hull_meV_per_atom": 69, "magnetic_order": "none"}, "notes_on_the_results": {"notes": ["The plasma frequency is 3.46 eV along a, 2.57 along c and 2.28 along b, with a root mean square of 2.82. On their own k-mesh, these sums have 0.60 states per eV and atom at the Fermi level.", "The resistivity times λ is 15.3 × 10⁻¹⁶ Ω m² along a, 25.2 along c and 30.5 along b, with a harmonic mean of 21.8."]}, "run_times": {"this_property": ["r²SCAN single point with band energies, 3 runs (10 atoms, 240 k-points): from 5 s (bands at 83 k-points) to 13 s (bands at 171 k-points) on 16 vCPUs, summing to 29 s.", "BoltzTraP2, band interpolation and Boltzmann transport, 2 runs (10 atoms, 8 bands): 3 s (83 irreducible k-points) and 3 s (171 irreducible k-points) on 4 vCPUs (AMD EPYC).", "Together these used 8.1 vCPU-minutes."]}}